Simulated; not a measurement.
{"reaction": "Zr(NMe2)4(CO) → Zr(NMe2)4 + CO", "what": "Loss of CO from carbonyltetrakis(dimethylamido)zirconium as a neutral molecule, in the gas", "ligands": {"NMe2": "dimethylamido", "CO": "carbonyl"}, "about": "Each species is calculated as one uncharged molecule in vacuum, in its lowest form found, whatever its form in a real solid, liquid or vapour. Molecules are chosen to fill series, and some have never been made.", "series": ["Loss of CO from M(NMe2)4(CO) as a neutral molecule, in the gas", "Loss of L from Zr(NMe2)4L as a neutral molecule, in the gas", "Loss of CO from Zr(CO)Z4 as a neutral molecule, in the gas"], "method": {"program": "The DFT code, in Gaussian basis sets, with all electrons and scalar relativity (X2C).", "structures": "Shapes, conformers and spins were searched with the learned potential OrbMol-v2. The lowest few of each spin were then relaxed in PBE0-D3(BJ), which also gave the harmonic vibrations. That used x2c-TZVPPall on C and H, and the energies' basis on other atoms.", "energies": "Single points on those structures, each with a search for lower electronic states, in x2c-TZVPPall (quadruple zeta from K on) with added diffuse functions, and with no counterpoise correction. Open shells are unrestricted, and so is a singlet where that lowers it. Each species has the spin that is lowest in ωB97M-V, which is the main method. ωB97M(2) is a double hybrid.", "CCSD(T)": "On restricted Hartree–Fock orbitals, in x2c-TZVPPall, plus MP2's change on going to x2c-QZVPPall with added diffuse functions. Hf to Hg instead have cc-pwCVTZ-PP and cc-pwCVQZ-PP, with core potentials. The valence is correlated, with any shells just under it, and the rest is frozen. It isn't extrapolated to a complete basis.", "thermal_terms": "An ideal gas at 1 bar, of rigid rotors with PBE0-D3(BJ)'s unscaled harmonic vibrations. The entropy of modes under about 100 cm⁻¹ is damped by Grimme's formula. Only one conformer counts, so entropies and free energies of floppy molecules are rough. All the methods share these terms, and the spin–orbit shift.", "charges_and_bond_orders": "Intrinsic charges and spin populations come from the DFT code's own form of intrinsic atomic orbitals, and bond orders are Wiberg–Mayer indices in similar orbitals.", "spin_orbit_coupling": "Its shift is that of self-consistent two-component PBE0, in a triple-zeta basis with spin–orbit core potentials on heavy atoms. A light degenerate radical has its first-order lowering instead, and a free F, Cl or Br atom has its hydride's shift plus that lowering (an atom's from the DFT code's built-in PBE atom)."}, "check_against_measurements": "This reaction counts as unchecked, as the check had too few cases like it. On 25 measured binding enthalpies of neutral ligands (mostly CO on transition metals, and amines and ethers on group 13), ωB97M-V is off by a mean of 13 kJ/mol (12%), and misses the marks that were set beforehand.", "check_of_the_search": "Of 139 random reactions that were searched again, with 2.5 times the effort and other random starts, 0 of 263 species and 2 of 32 saddles came out over 4 kJ/mol lower. The largest fall in a barrier was 41 kJ/mol (13%). The reaction enthalpies moved by a mean of 0.1 kJ/mol (0.04%). That leaves out 1 whose repeat hadn't ended.", "products_less_reactants": {"enthalpy_at_298_K_kJ_per_mol": {"ωB97M-V": 10.9, "PBE0-D3(BJ)": 19.5, "r²SCAN-D4": 24.7, "ωB97M(2)": 12.3, "CCSD(T)": 11.0}, "agreement": "The 5 values agree on its sign. They span 14 kJ/mol, or 126% of ωB97M-V's.", "its_parts_kJ_per_mol": {"ωB97M-V electronic energy": 15.3, "spin–orbit shift": 0.0, "PBE0-D3(BJ) zero-point energy": -5.8, "heating to 298 K": 1.4}, "PBE0-D3(BJ)_entropy_at_298_K_J_per_mol_K": 146, "ωB97M-V_Gibbs_energy_at_1_bar_kJ_per_mol": {"298 K": -33, "500 K": -63, "700 K": -92}, "D3(BJ)_dispersion's_part_of_PBE0's_value_kJ_per_mol": 14.5}, "the_broken_bond_in_PBE0-D3(BJ)": {"ligand": "CO", "distances_Å": {"Zr–C": 2.59}, "bond_order": 0.25, "relaxed_force_constant_N_per_m": 26, "ligand's_intrinsic_charge_e": 0.0, "ligand's_Bader_charge_e": -0.08, "electronic_energy_to_part_the_unrelaxed_fragments_kJ_per_mol": 37, "their_relaxation_afterwards_kJ_per_mol": {"the rest": -14, "the ligand": 0}}, "ceilings_on_the_rate": {"method": "A rough ceiling, as no path was searched: the equilibrium constant, times the rate at which the two products would rejoin if every collision of hard spheres 5 Å across did so, and at most kT/h. A barrier to rejoining, a change of spin or the need to line up makes the real rate lower, perhaps by powers of ten. It's the forward rate alone, in the high-pressure limit, so a small molecule at a reactor's pressure can be far slower, and a surface far faster. The rates aren't checked against measurements, and an error of 10 kJ/mol changes one 8-fold at 300 °C. The methods share their entropies, whose error can be tenfold too, and isn't in the spread.", "200 °C": "In every method it's at the cap that kT/h sets, 10^13.0 per s, so the energies don't limit it.", "300 °C": "In every method it's at the cap that kT/h sets, 10^13.1 per s, so the energies don't limit it.", "400 °C": "In every method it's at the cap that kT/h sets, 10^13.1 per s, so the energies don't limit it."}, "species": [{"species": "Zr(NMe2)4(CO)", "name": "carbonyltetrakis(dimethylamido)zirconium", "formula": "C9H24N4OZr", "spin": "singlet", "starts_relaxed": {"by the learned potential": 48, "by DFT, until clearly higher": 4}, "in_PBE0-D3(BJ)": {"bonds_to_the_centre": [{"ligand": "NMe2", "count": 3, "distances_Å": {"Zr–N": 2.059}, "bond_order": 0.88, "relaxed_force_constant_N_per_m": 259, "ligand's_intrinsic_charge_e": -0.36}, {"ligand": "NMe2", "count": 1, "distances_Å": {"Zr–N": 2.072}, "bond_order": 0.88, "relaxed_force_constant_N_per_m": 240, "ligand's_intrinsic_charge_e": -0.28}, {"ligand": "CO", "count": 1, "distances_Å": {"Zr–C": 2.59}, "bond_order": 0.25, "relaxed_force_constant_N_per_m": 26, "ligand's_intrinsic_charge_e": 0.0}], "angles_degrees": {"C–Zr–N": [68, 83, 167], "N–Zr–N": [99, 104, 113, 114, 120]}, "centre's_charge_e": {"intrinsic": 1.33, "Bader": 2.41}, "dipole_moment_D": 0.45, "highest_filled_level_eV": -5.53, "orbital_gap_eV": 4.55, "zero_point_energy_kJ_per_mol": 870.2, "entropy_at_298_K_J_per_mol_K": 676, "strongest_harmonic_infrared_bands_[cm⁻¹,km/mol]": [[985, 560], [2177, 267], [2954, 457], [2960, 580], [2991, 222]], "atoms_Å": "Zr 0.000 0.000 0.000; C 2.852 -0.827 1.200; N 1.418 -0.809 1.255; C 0.906 -1.498 2.413; H 3.250 -1.854 1.159; H 3.203 -0.296 0.314; H 3.305 -0.349 2.083; H 1.201 -2.558 2.429; H 1.258 -1.047 3.353; H -0.190 -1.469 2.435; C -0.251 2.106 2.213; N -0.970 1.384 1.192; C -2.363 1.742 1.176; H -0.673 1.929 3.213; H -0.278 3.193 2.041; H 0.798 1.798 2.242; H -2.849 1.533 2.140; H -2.511 2.813 0.967; H -2.907 1.182 0.411; C -2.414 -1.760 -1.035; N -1.015 -1.651 -0.720; C -0.326 -2.900 -0.935; H -2.580 -2.036 -2.088; H -2.911 -2.526 -0.420; H -2.934 -0.816 -0.859; H -0.758 -3.714 -0.334; H 0.728 -2.814 -0.660; H -0.374 -3.217 -1.988; C 1.690 0.198 -2.608; N 1.266 0.854 -1.400; C 1.733 2.213 -1.327; H 2.786 0.172 -2.690; H 1.329 -0.833 -2.639; H 1.312 0.710 -3.507; H 2.831 2.265 -1.360; H 1.406 2.689 -0.399; H 1.357 2.822 -2.165; C -1.297 1.211 -1.886; O -1.415 1.812 -2.833"}}, {"species": "Zr(NMe2)4", "name": "tetrakis(dimethylamido)zirconium (TDMAZ)", "formula": "C8H24N4Zr", "spin": "singlet", "starts_relaxed": {"by the learned potential": 32, "by DFT, until clearly higher": 2}, "in_PBE0-D3(BJ)": {"bonds_to_the_centre": [{"ligand": "NMe2", "count": 4, "distances_Å": {"Zr–N": 2.047}, "bond_order": 0.94, "relaxed_force_constant_N_per_m": 269, "ligand's_intrinsic_charge_e": -0.34}], "angles_degrees": {"N–Zr–N": [108, 109, 110, 111]}, "centre's_charge_e": {"intrinsic": 1.39, "Bader": 2.39}, "dipole_moment_D": 0.2, "highest_filled_level_eV": -5.68, "orbital_gap_eV": 5.37, "zero_point_energy_kJ_per_mol": 851.0, "entropy_at_298_K_J_per_mol_K": 625, "strongest_harmonic_infrared_bands_[cm⁻¹,km/mol]": [[541, 218], [984, 569], [1287, 212], [2960, 1021], [2992, 412]], "atoms_Å": "Zr 0.000 0.000 0.000; C -2.975 0.766 -0.880; N -1.595 0.504 -1.180; C -1.305 0.581 -2.590; H -3.282 1.771 -1.206; H -3.647 0.049 -1.376; H -3.153 0.695 0.195; H -1.902 -0.133 -3.176; H -0.250 0.349 -2.787; H -1.496 1.584 -3.000; C 2.268 -2.052 -0.642; N 0.865 -1.734 -0.676; C 0.091 -2.760 -1.329; H 2.686 -2.181 -1.652; H 2.837 -1.256 -0.154; H 2.462 -2.985 -0.092; H -0.968 -2.485 -1.364; H 0.164 -3.724 -0.803; H 0.422 -2.931 -2.364; C 2.409 1.508 1.038; N 1.392 1.513 0.017; C 1.496 2.656 -0.850; H 2.286 0.649 1.708; H 2.371 2.412 1.664; H 3.422 1.449 0.613; H 0.708 2.642 -1.607; H 1.401 3.602 -0.295; H 2.463 2.687 -1.374; C -1.067 0.834 2.648; N -0.641 -0.333 1.916; C -0.687 -1.531 2.709; H -0.995 1.735 2.028; H -2.113 0.753 2.982; H -0.451 1.009 3.543; H -0.350 -2.388 2.124; H -0.043 -1.458 3.599; H -1.704 -1.745 3.067"}}, {"species": "CO", "name": "carbon monoxide", "formula": "CO", "smiles": "[C-]#[O+]", "spin": "singlet"}], "run_times": ["search over shapes, conformers and spins, with the learned potential OrbMol-v2, 3 runs (2 to 39 atoms): 11 to 647 s each on 4 vCPUs (AMD EPYC, Intel Xeon).", "PBE0-D3(BJ) relaxations and vibrations, in the DFT code, 2 runs (37 to 39 atoms): 526 to 2,254 s each on 16 vCPUs (AMD EPYC).", "single points in four functionals, with PBE0's charges and bond orders, in the DFT code, 2 runs (37 to 39 atoms): 180 to 486 s each on 16 vCPUs (AMD EPYC).", "PBE0-D3(BJ) relaxations and vibrations, in the DFT code (2 atoms): 6 s on 4 vCPUs (AMD EPYC).", "single points in four functionals, with PBE0's charges and bond orders, in the DFT code (2 atoms): 9 s on 4 vCPUs (AMD EPYC).", "PBE0 single points without and with spin–orbit coupling, in the DFT code, 2 runs (37 to 39 atoms): 14 to 56 s each on 16 vCPUs (AMD EPYC).", "CCSD(T) in a triple-zeta basis, and MP2 in a quadruple-zeta one, in the DFT code, 2 runs (37 to 39 atoms): 71 to 119 s each on one H200.", "PBE0 single points without and with spin–orbit coupling, in the DFT code (2 atoms): 3 s on 4 vCPUs (AMD EPYC).", "CCSD(T) in a triple-zeta basis, and MP2 in a quadruple-zeta one, in the DFT code (2 atoms): 3 s on 4 vCPUs (AMD EPYC).", "PBE0-D3(BJ) single points of the two unrelaxed fragments, in the DFT code (37 atoms): 40 s on 16 vCPUs (AMD EPYC)."]}